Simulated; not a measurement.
{"material": "amorphous SiO₂/largely crystalline HfO₂ with an oxide layer of 75% Gd and 25% Lu", "family": "dipole layers between amorphous silica and largely crystalline hafnia", "design": {"dopant": "Gd", "codopant": "Lu", "share": 25}, "added_cations_1e14_per_cm2": {"Gd": 5.44, "Lu": 1.81}, "method": "Learned potentials made this structure. NEP89 quenched the two films, and PET-MAD relaxed them, and then, with every mass set to 25 u, melted the middle of the stack at 5000 K, held it at 3200 K for 4.5 ps, cooled it to 1400 K in 9 ps and then to 100 K, and relaxed it. r²SCAN in VASP at 420 eV (PAW, Γ point, dipole correction) then relaxed it for up to 12 steps, towards 0.12 eV/Å. Atoms tagged 0 stayed where the potentials put them, and those tagged 2 moved as one body. A threshold shift is the vacuum step of a blank, which is the same stack with a layer of HfO₂, less this stack's. The learned potential is poor for open 4f shells, so it melted Y in place of Gd, and only the DFT relaxation tells the two apart. There Gd is trivalent, with its 4f electrons held in the core, so their levels are left out of the gap. Our DFT code has no PAW file of Eu, Gd or Yb with 4f in the core, so VASP calculated these cells. The undoped ones are our DFT code's.", "check_against_measurements": "This method missed its check: for six elements, differences between mean shifts were 0.32 V off, where 0.25 was allowed and predicting no change gives 0.44. That supports a large change's direction, and not its size. The other quantities are unchecked. Measured with Gd alone, in other stacks: about −0.35 V from a cap of unknown dose, though +0.11 V without the gate's silicon overlayer (Caraveo-Frescas et al., Applied Physics Letters, 2012). No measured shift was compared for Lu.", "limits": "There is no silicon channel, gate metal or fixed charge, and the layer was put at the interface by hand. The potentials have no explicit long-range electrostatics. PET-MAD's energies favour large dipoles more than r²SCAN's do, so it probably exaggerates differences between layers. The slab's free faces can set its gap. The melt's height is fixed by an assumed volume for each oxide, which the added thickness mostly repeats.", "note": "This is one small glass. Its step scatters from glass to glass by 0.6 to 1.2 V, depending on the layer, so only the mean of many is a prediction. A state's shares are of its weight inside VASP's PAW spheres, and another division would give other shares.", "zero_of_the_shifts": "The blank only adds HfO₂ to HfO₂, which should shift nothing, yet its vacuum step lies 0.26 ± 0.05 V from that of the stack with no layer, for an unknown cause. So the zero of these shifts is unsure by about that much, and those from the blank were mostly more negative than the measured ones.", "threshold_shift_of_all_cells_V": {"mean": -0.464, "standard_error": 0.085, "cells": 128, "mean_from_the_stack_with_no_layer": -0.2}, "r2SCAN": {"vacuum_step_hafnia_less_silica_eV": -0.52, "slab_gap_eV": 4.573, "highest_filled_state_shares": {"Si": 0.0, "O": 0.91, "Hf": 0.05, "Gd": 0.04, "Lu": 0.0}, "lowest_empty_state_shares": {"Si": 0.0, "O": 0.15, "Hf": 0.85, "Gd": 0.01, "Lu": 0.0}, "threshold_shift_V": -0.953, "largest_force_left_eV_per_angstrom": 0.454, "dopants": {"Gd": {"effective_coordination_number": 5.24, "oxygen_bond_angstrom": 2.267, "share_of_its_oxygens_on_Si": 0.46, "share_of_its_oxygens_on_Hf": 0.5}, "Lu": {"effective_coordination_number": 6.21, "oxygen_bond_angstrom": 2.239, "share_of_its_oxygens_on_Si": 0.18, "share_of_its_oxygens_on_Hf": 0.82}}, "Si_O_Si_bridges": 42, "oxygens_on_one_Si": 11, "O_O_bonds": 0}, "structure_from_the_learned_potentials": {"cell_angstrom": [10.5, 10.5, 29.0], "elements": "Si Si O O O O O Si O O Si O O O Si O O O Si O O Si Si O O O O Si O O O O Si O Si O Si O Si O O O O O Si O Si Si Si O O Si Si O O O O O O Si O O O O O Si O Si Si O Si O O O O Hf O Hf Hf Hf O O O O O O Hf Hf Hf O O O Hf Hf Hf O O O O O Hf O O O O Hf Hf O O Hf O Hf O O O Hf Hf O O O Hf Hf O O Hf O Hf Hf O Hf O Hf O O O O O O O O O O O O O Gd Lu O Gd O O Gd O O Gd O O O Lu Gd Gd O O O", "tags": "00011101010000001100100100011011000111101101111110000000010110110001011022212212211211211212211211212222111122221212121212111122212211111111222211111111111111111111", "positions_angstrom": [[7.484, 8.54, 6.29], [7.099, 0.85, 6.279], [1.597, 6.34, 5.948], [5.416, 9.586, 11.905], [5.613, 3.132, 12.016], [7.266, 0.544, 12.834], [4.735, 9.194, 8.957], [9.186, 6.138, 14.07], [6.748, 2.186, 5.413], [10.472, 0.801, 11.189], [2.865, 2.581, 6.415], [6.34, 3.605, 7.523], [8.898, 7.745, 6.337], [1.711, 3.65, 5.979], [1.023, 4.974, 6.59], [5.766, 0.5, 7.179], [2.659, 8.67, 10.325], [5.14, 5.721, 11.983], [5.43, 6.338, 6.054], [4.28, 2.982, 5.775], [7.658, 4.759, 12.008], [6.027, 9.98, 8.429], [9.657, 0.68, 8.109], [9.684, 3.143, 11.455], [5.428, 6.012, 7.669], [2.886, 7.628, 7.905], [1.308, 4.886, 8.192], [4.525, 2.783, 13.217], [0.387, 8.849, 11.503], [9.919, 5.189, 6.398], [6.653, 0.138, 9.842], [9.936, 5.524, 12.724], [6.574, 5.019, 8.306], [10.076, 2.051, 8.904], [5.82, 3.424, 5.982], [1.512, 2.921, 10.205], [6.86, 10.287, 11.464], [3.157, 3.54, 12.936], [1.996, 8.626, 11.806], [6.456, 7.503, 5.624], [2.814, 9.806, 12.641], [9.618, 5.224, 10.07], [7.07, 8.876, 7.839], [2.168, 7.413, 12.88], [6.123, 4.597, 11.447], [6.428, 4.676, 9.843], [9.199, 4.683, 11.559], [4.37, 10.031, 13.099], [9.827, 9.852, 10.798], [3.097, 2.569, 8.015], [2.08, 8.963, 5.819], [1.762, 10.338, 6.649], [2.645, 7.499, 6.3], [8.332, 1.097, 7.299], [2.472, 10.2, 8.093], [7.482, 9.965, 5.479], [10.321, 6.966, 8.349], [10.422, 6.596, 15.024], [4.007, 6.961, 5.611], [0.435, 5.921, 9.428], [4.776, 9.318, 14.534], [2.395, 1.121, 5.895], [9.602, 9.955, 9.187], [3.552, 4.504, 9.873], [0.201, 0.15, 6.979], [9.241, 6.435, 7.227], [7.943, 5.784, 7.919], [0.053, 2.239, 10.456], [3.154, 8.936, 8.827], [8.361, 9.418, 11.414], [2.52, 3.619, 9.145], [5.884, 4.93, 5.326], [5.728, 4.396, 21.657], [5.73, 7.897, 21.651], [8.255, 0.903, 21.851], [0.267, 7.913, 19.548], [8.252, 7.901, 21.848], [4.471, 0.896, 23.234], [5.494, 0.913, 19.527], [9.721, 4.399, 23.246], [3.001, 7.894, 21.842], [1.64, 7.976, 18.102], [4.442, 6.224, 19.578], [0.48, 0.91, 21.653], [1.61, 6.097, 19.951], [9.705, 2.66, 19.581], [4.472, 4.395, 23.24], [8.149, 9.623, 18.224], [2.793, 9.673, 18.105], [5.761, 2.649, 23.614], [6.911, 6.173, 20.009], [0.477, 4.397, 21.663], [9.721, 7.9, 23.235], [8.201, 6.216, 18.436], [0.294, 4.422, 19.561], [3.322, 2.642, 23.669], [9.498, 0.656, 17.66], [1.684, 2.692, 20.026], [0.513, 9.651, 23.597], [6.796, 0.734, 18.007], [1.889, 9.647, 22.13], [0.479, 7.896, 21.653], [3.005, 0.9, 21.844], [3.322, 9.645, 23.655], [6.79, 7.862, 17.946], [0.22, 0.894, 19.54], [5.52, 4.419, 19.474], [5.722, 6.42, 15.589], [8.571, 6.155, 23.668], [9.724, 0.901, 23.238], [5.732, 0.907, 21.655], [1.885, 2.647, 22.143], [2.056, 6.051, 16.053], [5.76, 9.648, 23.602], [4.181, 4.232, 17.906], [7.137, 6.149, 22.14], [2.975, 2.673, 18.401], [8.252, 4.4, 21.86], [1.612, 9.71, 19.949], [3.322, 6.15, 23.666], [5.444, 7.952, 19.53], [7.14, 9.651, 22.138], [1.558, 4.245, 17.946], [9.59, 6.14, 19.874], [5.641, 8.208, 16.075], [6.842, 2.681, 19.908], [4.47, 7.894, 23.23], [1.885, 6.144, 22.142], [8.574, 9.65, 23.666], [0.422, 4.777, 16.13], [0.511, 6.152, 23.614], [7.137, 2.651, 22.145], [4.346, 2.616, 19.85], [4.205, 1.083, 17.685], [4.24, 8.161, 17.56], [7.345, 2.453, 16.045], [6.904, 9.598, 19.957], [6.905, 4.632, 17.89], [9.568, 9.685, 19.739], [4.331, 9.69, 19.604], [8.573, 2.649, 23.674], [5.761, 6.148, 23.606], [0.513, 2.646, 23.617], [3.001, 4.396, 21.857], [10.406, 9.609, 14.718], [6.618, 4.466, 15.519], [2.89, 6.116, 18.027], [8.698, 4.896, 15.013], [0.594, 0.755, 15.989], [7.193, 9.604, 15.911], [2.235, 9.737, 16.153], [3.031, 5.412, 11.866], [5.146, 3.091, 14.704], [9.569, 4.752, 17.732], [8.418, 9.428, 13.978], [8.166, 7.332, 13.811], [1.623, 1.014, 18.035], [4.46, 1.125, 13.445], [1.527, 7.981, 15.0], [5.786, 1.121, 15.776], [8.134, 2.613, 18.03], [1.503, 6.237, 10.494], [0.641, 2.92, 15.635], [9.322, 7.882, 17.977]]}, "structure_after_r2SCAN": {"cell_angstrom": [10.5, 10.5, 29.0], "elements": "Si Si O O O O O Si O O Si O O O Si O O O Si O O Si Si O O O O Si O O O O Si O Si O Si O Si O O O O O Si O Si Si Si O O Si Si O O O O O O Si O O O O O Si O Si Si O Si O O O O Hf O Hf Hf Hf O O O O O O Hf Hf Hf O O O Hf Hf Hf O O O O O Hf O O O O Hf Hf O O Hf O Hf O O O Hf Hf O O O Hf Hf O O Hf O Hf Hf O Hf O Hf O O O O O O O O O O O O O Gd Lu O Gd O O Gd O O Gd O O O Lu Gd Gd O O O", "tags": "00011101010000001100100100011011000111101101111110000000010110110001011022212212211211211212211211212222111122221212121212111122212211111111222211111111111111111111", "positions_angstrom": [[7.484, 8.54, 6.29], [7.099, 0.85, 6.279], [1.597, 6.34, 5.948], [5.406, 9.693, 11.682], [5.585, 3.138, 11.797], [7.239, 0.685, 12.716], [4.735, 9.194, 8.957], [9.395, 6.426, 13.914], [6.748, 2.186, 5.413], [10.495, 0.796, 11.152], [2.865, 2.581, 6.415], [6.34, 3.605, 7.523], [8.898, 7.745, 6.337], [1.711, 3.65, 5.979], [1.023, 4.974, 6.59], [5.766, 0.5, 7.179], [2.616, 8.682, 10.293], [5.268, 5.725, 12.063], [5.43, 6.338, 6.054], [4.28, 2.982, 5.775], [7.715, 4.686, 12.047], [6.027, 9.98, 8.429], [9.657, 0.68, 8.109], [9.775, 3.148, 11.493], [5.428, 6.012, 7.669], [2.886, 7.628, 7.905], [1.308, 4.886, 8.192], [4.486, 2.862, 13.003], [0.358, 8.862, 11.5], [9.919, 5.189, 6.398], [6.697, 0.232, 9.748], [10.015, 5.661, 12.576], [6.574, 5.019, 8.306], [10.076, 2.051, 8.904], [5.82, 3.424, 5.982], [1.556, 2.912, 10.176], [6.863, 10.386, 11.362], [3.095, 3.569, 12.731], [1.988, 8.691, 11.77], [6.456, 7.503, 5.624], [2.821, 9.912, 12.518], [9.625, 5.157, 10.023], [7.07, 8.876, 7.839], [2.281, 7.511, 12.811], [6.191, 4.607, 11.419], [6.5, 4.748, 9.847], [9.258, 4.683, 11.55], [4.397, 10.146, 12.893], [9.849, 9.859, 10.72], [3.097, 2.569, 8.015], [2.08, 8.963, 5.819], [1.762, 10.338, 6.649], [2.645, 7.499, 6.3], [8.332, 1.097, 7.299], [2.472, 10.2, 8.093], [7.482, 9.965, 5.479], [10.321, 6.966, 8.349], [10.709, 6.918, 14.731], [4.007, 6.961, 5.611], [0.435, 5.902, 9.409], [5.018, 9.475, 14.235], [2.395, 1.121, 5.895], [9.637, 9.919, 9.129], [3.592, 4.555, 9.831], [0.201, 0.15, 6.979], [9.241, 6.435, 7.227], [7.943, 5.784, 7.919], [0.098, 2.255, 10.443], [3.154, 8.936, 8.827], [8.356, 9.521, 11.308], [2.557, 3.643, 9.138], [5.884, 4.93, 5.326], [6.23, 4.748, 20.984], [6.232, 8.249, 20.977], [8.757, 1.255, 21.178], [0.722, 8.242, 18.866], [8.754, 8.253, 21.175], [4.973, 1.248, 22.561], [5.975, 1.257, 18.901], [10.223, 4.751, 22.573], [3.503, 8.246, 21.168], [2.012, 8.329, 17.295], [4.94, 6.545, 18.951], [0.982, 1.262, 20.98], [2.108, 6.474, 19.257], [10.202, 2.983, 18.948], [4.974, 4.747, 22.567], [8.594, 9.953, 17.585], [3.277, 10.057, 17.53], [6.263, 3.001, 22.941], [7.413, 6.484, 19.373], [0.979, 4.749, 20.99], [10.223, 8.252, 22.562], [8.669, 6.513, 17.792], [0.77, 4.752, 18.944], [3.824, 2.994, 22.996], [9.947, 0.982, 17.025], [2.183, 3.057, 19.395], [1.015, 10.003, 22.924], [7.253, 1.07, 17.384], [2.391, 9.999, 21.457], [0.981, 8.248, 20.98], [3.507, 1.252, 21.171], [3.824, 9.997, 22.982], [7.221, 8.105, 17.35], [0.664, 1.226, 18.9], [6.01, 4.746, 18.844], [5.722, 6.606, 15.194], [9.073, 6.507, 22.995], [10.226, 1.253, 22.565], [6.234, 1.259, 20.982], [2.387, 2.999, 21.47], [2.528, 6.272, 15.466], [6.262, 10.0, 22.929], [4.653, 4.566, 17.28], [7.639, 6.501, 21.466], [3.455, 3.009, 17.796], [8.754, 4.752, 21.187], [2.097, 10.016, 19.276], [3.824, 6.502, 22.993], [5.909, 8.28, 18.929], [7.642, 10.003, 21.465], [2.042, 4.563, 17.345], [10.08, 6.5, 19.225], [6.036, 8.386, 15.599], [7.334, 3.023, 19.255], [4.972, 8.246, 22.556], [2.387, 6.496, 21.469], [9.076, 10.002, 22.993], [0.894, 5.087, 15.641], [1.013, 6.504, 22.941], [7.639, 3.003, 21.472], [4.839, 2.962, 19.216], [4.628, 1.361, 17.148], [4.648, 8.483, 17.051], [7.659, 2.729, 15.354], [7.393, 9.922, 19.302], [7.34, 4.95, 17.273], [10.059, 10.01, 19.075], [4.824, 10.033, 19.018], [9.075, 3.001, 23.0], [6.263, 6.5, 22.933], [1.015, 2.998, 22.944], [3.503, 4.748, 21.184], [10.84, 9.846, 14.398], [6.728, 4.72, 14.956], [3.417, 6.434, 17.405], [8.879, 5.272, 14.904], [1.089, 1.152, 15.368], [7.611, 9.836, 15.485], [2.758, 10.177, 15.599], [3.092, 5.551, 11.857], [5.144, 3.231, 14.44], [10.052, 5.029, 17.224], [8.856, 9.676, 13.669], [8.335, 7.588, 13.629], [2.07, 1.396, 17.433], [4.441, 1.232, 13.186], [1.85, 8.288, 14.935], [6.165, 1.285, 15.204], [8.626, 2.968, 17.31], [1.493, 6.265, 10.466], [0.986, 3.307, 15.004], [9.74, 8.209, 17.34]]}, "run_times": ["melt and quench of 2 cells with the learned potential PET-MAD, 64 runs (164 atoms): 1,991 to 5,593 s each on 4 vCPUs (AMD EPYC, Intel Xeon).", "r²SCAN relaxation in VASP, 128 runs (164 atoms): 2,190 to 6,919 s each on 16 vCPUs (AMD EPYC, Intel Xeon).", "a step, with no result as it stopped with an error, 8 runs: 3,705 to 4,633 s each on 16 vCPUs (AMD EPYC, Intel Xeon)."]}